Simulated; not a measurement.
{"material": "amorphous Si₆₉P₂₁Sr₁₀ oxide", "nominal_atomic_percent": {"O": 66.72, "P": 6.99, "Si": 22.96, "Sr": 3.33}, "how_its_cells_were_made": "The learned potential PET-MAD-S 1.6 cooled 6 melts of about 101 atoms (starting temperature 4000 to 4500 K) at 88 to 98 K/ps, with its pressure corrected to DFT's, to 45% of their starting temperature, and then to 300 K in a few ps. VASP, in r²SCAN+rVV10 without spin, then relaxed each glass's atoms and volume at 0 K. Springs kept the hot anions from pairing. So fast a quench leaves more disorder than a real glass has, and the composition may really crystallise or unmix.", "cell": "Number 3 of 6. One cell's values scatter about the glass's.", "atoms_in_the_cell": {"O": 69, "P": 8, "Si": 23, "Sr": 3}, "structure": {"method": "A learned potential's quench, last relaxed in r²SCAN+rVV10 by our DFT code.", "cubic_cell_side_angstrom": 11.283, "positions_angstrom": {"O": [[6.12, 5.82, 2.93], [0.18, 7.25, 1.72], [7.67, 10.51, 3.44], [6.87, 8.18, 3.76], [10.42, 3.33, 10.53], [2.37, 6.58, 6.24], [10.18, 7.81, 10.64], [1.59, 5.07, 8.18], [5.79, 1.32, 3.86], [3.29, 4.01, 6.55], [4.23, 1.56, 5.88], [6.33, 1.76, 9.54], [3.15, 0.93, 10.7], [1.39, 0.66, 8.8], [10.4, 8.62, 3.94], [8.56, 10.41, 7.23], [0.68, 5.44, 10.63], [8.82, 3.87, 6.06], [10.99, 2.57, 8.03], [6.9, 0.95, 1.39], [1.79, 5.23, 4.27], [7.36, 8.45, 10.5], [5.14, 10.0, 3.5], [11.17, 10.18, 1.76], [3.49, 2.11, 8.34], [1.78, 7.82, 4.13], [2.66, 10.3, 1.22], [4.43, 0.84, 1.62], [6.82, 2.26, 6.09], [0.37, 3.79, 1.45], [5.74, 3.19, 2.08], [5.3, 6.27, 10.24], [1.36, 10.46, 3.57], [8.8, 7.31, 5.63], [10.45, 9.58, 8.93], [7.04, 3.88, 4.24], [6.83, 8.58, 6.55], [4.78, 10.18, 10.89], [1.11, 9.07, 10.48], [8.54, 1.96, 4.37], [8.5, 1.41, 10.83], [4.38, 7.34, 4.37], [8.51, 2.88, 8.82], [2.27, 3.05, 3.12], [6.48, 9.24, 1.59], [10.17, 11.2, 4.07], [10.7, 8.92, 6.47], [11.0, 2.34, 3.5], [0.02, 6.57, 5.38], [4.35, 4.23, 4.04], [4.63, 8.3, 8.88], [8.78, 7.95, 1.43], [2.86, 6.94, 10.01], [7.71, 6.55, 7.77], [10.92, 0.16, 7.0], [0.31, 7.36, 8.72], [8.55, 10.48, 0.61], [9.73, 5.57, 0.63], [3.74, 10.74, 8.57], [3.12, 5.38, 1.95], [6.15, 11.03, 6.09], [4.13, 6.04, 8.04], [10.29, 5.04, 8.65], [7.41, 3.73, 10.89], [6.55, 6.35, 5.52], [1.69, 1.83, 6.46], [1.22, 1.2, 1.66], [6.3, 10.24, 8.58], [9.31, 1.24, 1.9]], "P": [[7.48, 7.15, 6.46], [4.22, 6.85, 9.42], [8.3, 0.67, 0.88], [7.88, 3.09, 5.26], [6.55, 9.59, 3.14], [11.24, 8.51, 9.75], [1.52, 6.58, 4.91], [7.49, 2.53, 10.02]], "Si": [[10.13, 10.11, 7.41], [7.77, 8.96, 0.62], [4.92, 9.84, 9.3], [3.19, 2.41, 6.78], [2.94, 4.54, 3.23], [5.77, 4.28, 3.27], [9.74, 1.35, 3.5], [5.75, 1.19, 5.46], [0.59, 1.33, 7.56], [10.03, 3.44, 8.96], [10.28, 7.86, 5.34], [10.93, 4.52, 0.23], [6.99, 10.1, 7.14], [5.86, 6.94, 4.1], [2.97, 0.79, 9.11], [5.68, 1.59, 2.28], [11.01, 9.99, 3.4], [2.87, 5.39, 7.26], [3.83, 11.2, 0.46], [1.35, 10.91, 1.95], [0.9, 2.61, 2.42], [10.12, 7.18, 0.94], [0.44, 5.75, 9.05]], "Sr": [[2.41, 7.41, 1.06], [7.64, 6.09, 10.14], [3.44, 9.38, 4.94]]}}, "density": {"method": "The volume that VASP's r²SCAN+rVV10 gave after the learned potential's quench.", "known_error": "It was 4% from the measured density (root mean square) in 45 oxide glasses and dense films.", "g_per_cm3": 2.61}, "thermal_conductivity": {"method": "Calculated by the harmonic theory of Allen and Feldman, in r²SCAN+rVV10 without spin, by our plane-wave PAW DFT code. That relaxed the cell's atoms again at its volume, to 0.003 eV/Å, and found its force constants by perturbation theory, at 500 eV and Γ. They were interpolated to 4×4×4 wavevectors, with the long-ranged forces of the Born charges. A mode's diffusivity sums its couplings to the others by the heat flux, and we gave that sum's delta function a Gaussian's standard deviation of 1.4 meV, which is four spacings of the lower half of the modes. The modes have Bose–Einstein statistics, and the structure is frozen at every temperature. Anharmonicity, the long free paths of sound waves, any electrons' heat and a film's interfaces are left out.", "known_error": "It usually reads low, and it failed its check on films. For about 55 bulk oxide glasses at room temperature, it gave a median 0.8 of the measured value, and 0.65 to 1.1 for eight in ten. About a quarter of those were measured as diffusivities, which we multiplied by our own heat capacities. For 19 oxide and nitride films the median was 0.8 too, but that range was 0.5 to 1.6, and it predicted the changes between one laboratory's films no better than assuming none. In–Zn and In–Ga–Zn oxides read 0.45 to 0.75, and no oxide of Hf or Zr could be checked. Other temperatures are nearly unchecked, and the cold values can be much lower still, as Si₃N₄'s was at 100 K.", "at_300_k_w_per_m_k": 0.759, "along_x_y_and_z_at_300_k_w_per_m_k": [0.813, 0.861, 0.602], "by_temperature_w_per_m_k": {"100 K": 0.392, "150 K": 0.532, "200 K": 0.63, "250 K": 0.703, "300 K": 0.759, "400 K": 0.838, "500 K": 0.889, "600 K": 0.924}}, "dielectric_response": {"method": "Perturbation theory in r²SCAN+rVV10 by our DFT code, on a shifted 2×2×2 mesh, with the ions' part from the harmonic modes at Γ. One soft mode can dominate that part in a cell.", "known_error": "These weren't themselves checked against measurements. In 356 oxide cells both constants were a median 2% above those of a method in VASP, whose static constant erred by about 25% against measured oxides. That one was 1.6 to 1.8 times too high for five of nine films with much La or Zr, and only 0.4 to 0.6 of the four highest measured constants, those of Nb₂O₅, SrTa₂O₆, LaLuO₃ and a bismuth borate.", "electronic_dielectric_constant": 2.33, "static_dielectric_constant": 4.85, "mean_born_charges_e": {"O": -1.6, "P": 3.48, "Si": 3.27, "Sr": 2.45}}, "run_times": ["r²SCAN+rVV10 relaxation, perturbation theory with a field and Allen–Feldman sums in our DFT code (103 atoms): 471 s on 16 vCPUs (AMD EPYC)."]}